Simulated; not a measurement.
{"formula": "Cs2AgCuCl4", "space_group": "Fddd", "property": "band gap", "method": {"name": "HSE06, without phonons or spin–orbit coupling, but for the values that name the coupling", "program": "dft", "known_error": "In our tests on 80 compounds of Cu or Ag, HSE06 missed the measured gap by 0.35 eV on average, and was usually too narrow."}, "notes": ["HSE06's band edges were sought on its k-mesh, at points where the ground state's bands lie at or near their edges, and where its own levels pointed to a narrower gap. So a place that symmetry doesn't fix is usually taken from those bands, and is only rough.", "Coordinates of k are in the reciprocal axes of the conventional cell.", "The remaining notes are on the crystal's structure and ground state.", "r²SCAN binds monovalent Cu in halides too weakly against divalent Cu and the metal, by 0.3 to 0.5 eV for each Cu atom in our tests against measurement. So it makes the real CuCl, CuBr and CuI unstable, and halides with less Cu too stable."], "values": {"band_gap_eV": 3.65, "gap_type": "indirect", "valence_top_at": "near k = (0.6, 0, 0)", "conduction_bottom_at": "Γ", "least_direct_gap_eV": 3.7, "least_direct_gap_at": "Γ", "band_gap_with_spin_orbit_eV": 3.62}, "structure": {"origin_choice": 2, "cell": {"a": 5.609, "b": 13.975, "c": 24.323}, "sites": [["Cs", "16g", 0.125, 0.125, 0.3007], ["Ag", "8a", 0.125, 0.125, 0.125], ["Cu", "8b", 0.125, 0.125, 0.625], ["Cl", "32h", 0.0991, 0.2679, 0.819]], "relaxed_in": "r²SCAN+rVV10", "starting_structure": "a calculated one from the Alexandria database"}, "ground_state": {"method": "r²SCAN+rVV10", "program": "dft", "energy_above_hull_meV_per_atom": 47, "band_gap_eV": 2.21, "magnetic_order": "none"}, "notes_on_the_results": {"notes": ["The gap with spin–orbit coupling is HSE06's, less the 0.03 eV that the coupling takes from the gap in r²SCAN on this structure."]}, "run_times": {"this_property": ["HSE06 single point with band energies (16 atoms, 30 k-points, bands at 4 k-points): 33 s on 32 vCPUs (Intel Xeon).", "r²SCAN single point, 2 runs (16 atoms): 14 s (20 k-points) and 31 s (80 k-points) on 4 vCPUs (Intel Xeon).", "r²SCAN single point with band energies (16 atoms, 20 k-points, bands at 64 k-points): 23 s on 16 vCPUs (Intel Xeon).", "r²SCAN single point with band energies (16 atoms, 20 k-points, bands at 20 k-points): 26 s on 4 vCPUs (Intel Xeon).", "r²SCAN+SOC single point with band energies (16 atoms, 20 k-points, with a search for the band edges over many further k-points): 27 s on 16 vCPUs (Intel Xeon).", "Together these used 36 vCPU-minutes.", "Of these, the runs added for a study of the band edges with spin–orbit coupling (methods run: r²SCAN, r²SCAN+SOC) used 18 vCPU-minutes.", "A calculation may also rest on runs that weren't added for it."]}}